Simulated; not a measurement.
{"formula": "Mg4AuSn", "space_group": "Pnma", "property": "orbital make-up of the electronic states", "method": {"name": "r²SCAN, with Löwdin's projections of the states", "program": "our DFT code", "known_error": "In our tests on 61 crystals, our DFT code and VASP agreed within 0.05 eV on a centre and 1 point on a share nine times in ten, but another choice of orbitals often changes a share by 10 to 60% of itself, and typically moves a centre by 0.1 eV, or by 0.3 for an early metal's d and 0.7 for a metal's p."}, "notes": ["Our DFT code projects the states on free atoms' orbitals, made orthogonal by Löwdin's method, and our own script averages over energy, so counts and shares are approximate.", "A shell's centre is the mean energy of the middle 80% of its filled states, over all its element's atoms, and its marks are the means around their 10% and 90% points. Its count includes its share of the bonds, so a formally empty shell has one too.", "Energies are from the Fermi level, and states are counted down to −12 eV, or −17 for Sn 5s and Sn 5p. A shell may have gaps between its marks, so its centre is a mean and needn't be a level. Weight in a distant band can pull a mark far out, and the centre too.", "Densities of states are of both spins, and are converged to about 5%, except beside narrow peaks and in dips. Those at the Fermi level are averaged over about 0.1 eV, so beside a steep edge they take in its tail.", "These states are calculated without spin–orbit coupling, which would split Au 5d and Sn 5p."], "caution": "Some of these results are doubtful; see the notes after them.", "structure": {"cell": {"a": 7.834, "b": 3.572, "c": 18.182}, "sites": [["Mg", "4c", 0.018, 0.25, 0.0641], ["Mg", "4c", 0.0657, 0.25, 0.7997], ["Mg", "4c", 0.1176, 0.25, 0.3459], ["Mg", "4c", 0.1249, 0.25, 0.5473], ["Au", "4c", 0.2488, 0.25, 0.9419], ["Sn", "4c", 0.2531, 0.25, 0.1882]], "relaxed_in": "r²SCAN", "starting_structure": "a calculated one from the Alexandria database"}, "values": {"filled_shells": {"Au 5d": {"electrons_per_atom": 9.8, "centre_eV": -5.29, "lower_mark_eV": -5.7, "upper_mark_eV": -4.6}, "Sn 5s": {"electrons_per_atom": 1.8, "centre_eV": -7.42, "lower_mark_eV": -9.2, "upper_mark_eV": -2.8}, "Sn 5p": {"electrons_per_atom": 4.0, "centre_eV": -2.63, "lower_mark_eV": -5.2, "upper_mark_eV": -0.7}}, "states_at_the_fermi_level_per_eV_per_atom": 0.34, "mean_states_per_eV_per_atom_in_ranges_from_the_fermi_level": {"−1.5 to 0 eV": 0.35, "−0.3 to 0 eV": 0.35, "0 to 0.3 eV": 0.34, "0 to 1.5 eV": 0.29}, "shares_at_the_fermi_level_percent": {"Sn 5p": 27, "Sn 5s": 2, "Au 5d": 1, "the rest": 69}, "states_at_the_fermi_level_per_eV_per_atom_of_its_element": {"Au 5d": 0.027, "Sn 5s": 0.035, "Sn 5p": 0.56}}, "ground_state": {"method": "r²SCAN", "program": "our DFT code", "energy_above_hull_meV_per_atom": 42, "magnetic_order": "none"}, "notes_on_the_results": {"notes": ["Within 1.5 eV of the Fermi level the density of states, per eV and atom and averaged over about 0.1 eV, is highest (0.41) at −1.00 eV. Within 1.5 eV of the Fermi level it is lowest (0.19) at +0.65 eV.", "The rest of the states lies in shells that aren't named, such as most elements' outer s, or in no orbital, as between the atoms. At the Fermi level it is so large that the named shells are a poor description. Most metals' empty p shells aren't projected on, so their neighbours' counts and shares take in part of that weight."]}, "run_times": {"this_property": ["Our DFT code, r²SCAN single point with density of states (24 atoms, 150 k-points, 648-point k-mesh for the density of states): 2.4 min on 16 vCPUs (Intel Xeon)."]}}